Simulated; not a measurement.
{"formula": "Y2Rh12P7", "space_group": "P-3", "property": "Bader charges", "method": {"name": "r²SCAN, with Bader's analysis of the density", "program": "our DFT code", "known_error": "In our tests on over 100 crystals, our DFT code's and VASP's mean charges of an element differed by 0.01 e in the median, and by about 0.3 e at most, in perchlorates, where our DFT code's match a calculation with all the electrons."}, "notes": ["Sites are numbered by element in the order of the structure's list, and are given only where an element's atoms differ by 0.05 e or more.", "A Bader charge is not an oxidation state: in a salt it's usually smaller, and in an alloy it also counts how the atoms share the space.", "Our own script averages the atoms' charges, and gives any maximum of the density on a bond between two like atoms of a non-metal or metalloid to those atoms.", "Electrons between the atoms, as in an electride, count as an atom's unless the density has a maximum there."], "structure": {"cell": {"a": 9.522, "c": 3.855}, "sites": [["Y", "2d", "1/3", "2/3", 0.2492], ["Rh", "6g", 0.0675, 0.4494, 0.7495], ["Rh", "6g", 0.1093, 0.2611, 0.25], ["P", "1a", 0, 0, 0], ["P", "6g", 0.1194, 0.7141, 0.745]], "relaxed_in": "r²SCAN", "starting_structure": "a calculated one from the Materials Project"}, "values": {"mean_charges_e": {"Y": 1.81, "Rh": -0.19, "P": -0.19}, "charges_of_unlike_sites_e": {"Rh1": -0.31, "Rh2": -0.07, "P1": 0.03, "P2": -0.22}, "mean_basin_volumes_Å3": {"Y": 13.7, "Rh": 15.2, "P": 13.2}}, "ground_state": {"method": "r²SCAN", "program": "our DFT code", "energy_above_hull_meV_per_atom": 19, "magnetic_order": "none"}, "run_times": {"this_property": ["Our DFT code, r²SCAN single point with Bader charges (21 atoms, 324 k-points): 30 s on 16 vCPUs (AMD EPYC)."]}}